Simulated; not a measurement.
{"formula": "Bi2WO6", "space_group": "Pca2_1", "property": "relaxed structure and ground state", "method": {"name": "r²SCAN0", "program": "dft", "in_general": "The crystal is relaxed with density functional theory in a plane-wave PAW code, using r²SCAN0, a hybrid of r²SCAN with a quarter of exact exchange, with spin. DFT starts from a learned potential's guess (PET-MAD or PET-OMat) where that lies near the starting structure, and from the starting structure too where the guess goes far. A few collinear magnetic orders are tried wherever a moment survives, and the relaxation keeps the starting symmetry unless such an order lowers it. All this is at 0 K, for perfectly ordered crystals, without zero-point energy, spin–orbit coupling, a Hubbard U or long-range dispersion forces. Here r²SCAN relaxes each crystal first and searches its magnetic orders. r²SCAN0 then relaxes it again on a coarser k-mesh, and its energy is corrected to the usual mesh by the change that r²SCAN shows between the two. In HSE06, where we tested it, that leaves an error of about 2 meV per atom in an insulator, and up to 20 in a metal. Where both functionals give a crystal no moments and a gap of over 0.15 eV, and r²SCAN shows that the coarser mesh displaces its structure, that is corrected in the same way.", "caveats": ["Here k is in the reciprocal axes of the conventional cell. r²SCAN0 is meant for wide gaps. In our tests, those that it put under 5 eV were 0.8 eV too wide on average.", "Spin–orbit coupling, which is left out, may narrow this gap. In our tests on 266 insulators with bismuth, pooled over methods from PBE and r²SCAN to hybrids and G₀W₀, it took 0.45 eV off the gap in the median, and up to 1.7."]}, "structure": {"cell": {"a": 5.453, "b": 16.49, "c": 5.489}, "sites": [["Bi", "4a", 0.0245, 0.0766, 0], ["Bi", "4a", 0.0255, 0.5766, 0.4954], ["W", "4a", -0.0025, 0.7502, 0.0398], ["O", "4a", 0.0713, 0.1426, 0.617], ["O", "4a", 0.0745, 0.6433, 0.1106], ["O", "4a", 0.227, 0.7693, 0.8182], ["O", "4a", 0.2399, 0.2687, 0.8497], ["O", "4a", 0.23, 1.002, 0.2943], ["O", "4a", 0.2295, 0.5022, 0.7888]], "relaxed_in": "r²SCAN0", "starting_structure": "a measured one from the Crystallography Open Database", "before_relaxation": {"space_group": "Pca2_1", "cell": {"a": 5.434, "b": 16.432, "c": 5.456}, "sites": [["Bi", "4a", 0.0141, 0.0747, 0], ["Bi", "4a", 0.0261, 0.5803, 0.488], ["W", "4a", 0.0016, 0.7512, 0.015], ["O", "4a", 0.045, 0.1388, 0.595], ["O", "4a", 0.071, 0.6435, 0.078], ["O", "4a", 0.205, 0.7651, 0.771], ["O", "4a", 0.212, 0.265, 0.848], ["O", "4a", 0.238, 0.999, 0.282], ["O", "4a", 0.241, 0.5032, 0.773]]}}, "values": {"volume_Å3_per_atom": 13.71, "density_g_per_cm3": 9.39, "formation_energy_eV_per_atom": -1.747, "band_gap_eV": 4.48, "least_direct_gap_eV": 4.48, "magnetic_order": "none"}, "measured": ["Measured at 296 K: a = 5.434 Å, b = 16.432 Å and c = 5.456 Å (Okudera et al., Acta Crystallographica B, 2018; COD 2108252). The relaxed volume is 1.3% larger. In the measured cell, the relaxed fractional coordinates put every atom within 0.21 Å of its measured place."], "notes_on_the_results": {"notes": ["Relaxed Bi₂WO₆: space group Pca2_1, 36 atoms in the primitive cell, 13.71 Å³ per atom, 9.39 g/cm³", "Neighbours: Bi1 has 6 O at 2.14 to 2.62 Å. Bi2 has 7 O (6 at 2.14 to 2.62 and 1 at 3.04 Å) [4 more O at 3.51 to 3.59 Å]. W has 6 O (4 at 1.77 to 1.85 and 2 at 2.16 to 2.17 Å) [WO₆ octahedron, uneven bonds, angles 80 to 101°]. O1 and O2 have 1 W at 1.85 Å and 2 Bi at 2.38 to 2.54 Å. O3 has 2 W at 1.77 and 2.17 Å (161° apart). O4 has 2 W at 1.78 and 2.16 Å (156° apart) and 1 Bi at 3.04 Å. O5 and O6 have 4 Bi (3 at 2.14 to 2.32 and 1 at 2.62 Å). The shortest Bi–Bi distance is 3.68 Å, Bi–W 3.80 Å and W–W 3.85 Å.", "DFT ends in this structure both from the starting structure and from a learned potential's guess. Those two relaxations were in r²SCAN, from whose result r²SCAN0 went on.", "Formation energy: −1.747 eV per atom, from rhombohedral Bi (space group R-3m), bcc W (space group Im-3m) and O₂ molecules.", "Magnetism: no moments.", "r²SCAN had relaxed the crystal to 13.87 Å³ per atom.", "Band gap (r²SCAN0): 4.48 eV, direct, at a point near k = (0.06, 0, 0). Spin–orbit coupling, which is left out, may narrow this gap. In our tests on 266 insulators with bismuth, pooled over methods from PBE and r²SCAN to hybrids and G₀W₀, it took 0.45 eV off the gap in the median, and up to 1.7. On this structure r²SCAN's gap is 2.70 eV, and direct. Here k is in the reciprocal axes of the conventional cell. r²SCAN0 is meant for wide gaps. In our tests, those that it put under 5 eV were 0.8 eV too wide on average."]}, "run_times": {"this_calculation": ["The learned potential PET-MAD, first guess at the structure, which DFT may not use (36 atoms): 10 s on 4 vCPUs (AMD EPYC).", "r²SCAN single point, 3 runs (36 atoms): from 22 s (12 k-points) to 61 s (18 k-points, spin-polarised) on 4 vCPUs (AMD EPYC), summing to 2.4 min.", "r²SCAN single point, 2 runs (36 atoms, 100 k-points): 24 to 31 s each on 16 vCPUs.", "r²SCAN relaxation, 2 runs (36 atoms): 18 s (18 k-points, 8 steps) and 20 s (12 k-points, 7 steps) on 16 vCPUs (AMD EPYC).", "r²SCAN0 relaxation (36 atoms, 12 k-points, 9 steps): 2.7 min on 16 vCPUs (AMD EPYC).", "r²SCAN single point with band energies (36 atoms, 18 k-points, bands at 47 k-points): 75 s on 16 vCPUs (AMD EPYC).", "r²SCAN single point with band energies (36 atoms, 18 k-points, bands at 4 k-points): 31 s on 4 vCPUs (AMD EPYC).", "r²SCAN0 single point with band energies (36 atoms, 18 k-points, bands at 1 k-point): 2.1 min on 16 vCPUs (AMD EPYC).", "Together these used 2.2 vCPU-hours."]}}